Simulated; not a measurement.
{"formula": "MgAg", "space_group": "Pm-3m", "property": "the elastic constants, and the bulk, shear and Young's moduli", "method": {"name": "small strains, starting from the crystal as relaxed in vdW-DF-cx", "program": "VASP 6.6.1", "run_in": "vdW-DF-cx", "as_run": ["VASP strained the relaxed crystal, in vdW-DF-cx."], "in_general": "The cell is strained slightly along each independent direction, its atoms are relaxed, and the elastic constants are read from the stresses, in the ground state's own method and magnetic order. The moduli are Hill's means for a dense polycrystal at 0 K. They say how a perfect crystal gives at first, and nothing of when it yields or breaks. Our DFT code, VASP or ABINIT gives the forces and stresses, and our own scripts fit the constants to them. Outside our DFT code they also relax the atoms, and they correct VASP's stress for its cutoff."}, "notes": ["VASP strained the relaxed crystal, in vdW-DF-cx."], "caution": "Some of these results are doubtful; see the notes after them.", "structure": {"cell": {"a": 3.296}, "sites": [["Mg", "1a", 0, 0, 0], ["Ag", "1b", 0.5, 0.5, 0.5]], "relaxed_in": "vdW-DF-cx", "starting_structure": "a measured one from the Crystallography Open Database"}, "values": {"bulk_modulus_in_GPa": 70, "shear_modulus_in_GPa": 31, "Young's_modulus_in_GPa": 81}, "notes_on_the_results": {"notes": ["Elastic constants in GPa (atoms relaxed under strains of about 2%): C₁₁ = 88.3, C₁₂ = 61.4, C₄₄ = 53.2.", "A polycrystal, by Hill's mean: bulk modulus 70.4 GPa, shear modulus 30.9 GPa, Young's modulus 80.8 GPa, Poisson's ratio 0.31. The crystal is so anisotropic that the mean is only a rough guide, since Reuss's and Voigt's bounds put the shear modulus between 24.4 and 37.3 GPa."]}, "run_times": {"this_calculation": ["The learned potential PET-OMat, finite-difference Hessian to precondition DFT's relaxation, 2 runs (2 atoms): 1 s each on 4 vCPUs (Intel Xeon).", "VASP, vdW-DF-cx relaxation in a fixed cell for the elastic constants, 2 runs (2 atoms, 25×25×25 k-mesh, 1 step): 4.0 to 4.5 min each on 16 vCPUs (AMD EPYC).", "Together these used 2.3 vCPU-hours."]}}